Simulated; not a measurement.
{"formula": "Sc2ZrNiCu2In3", "space_group": "Amm2", "property": "plasma frequency and Fermi velocity", "method": {"name": "r²SCAN", "program": "The DFT code and BoltzTraP2 26.3.1", "known_error": "In our tests on 28 metals, its plasma frequencies missed the measured ones by 13% in the median and were mostly too high, most of all in the magnets Fe and FeSn, at 1.7 and 2.6 times the measured."}, "notes": ["BoltzTraP2 interpolated the bands from 1488 irreducible k-points. The sums over the Fermi surface are at 300 K, without spin–orbit coupling. The plasma frequency is Drude's, unscreened. All electrons are taken to have one mean free path λ, which isn't calculated. Correlations that make electrons heavier are left out."], "values": {"plasma_frequency_eV": 2.71, "rms_fermi_velocity_1e5_m_per_s": 3.23, "resistivity_times_mean_free_path_1e-16_ohm_m2": 23.0, "lowest_plasma_frequency_eV": 1.18, "highest_plasma_frequency_eV": 4.25, "resistivity_times_mean_free_path_along_best_axis_1e-16_ohm_m2": 10.2, "resistivity_times_mean_free_path_along_worst_axis_1e-16_ohm_m2": 95.4}, "structure": {"cell": {"a": 3.558, "b": 12.641, "c": 7.259}, "sites": [["Sc", "4d", 0, 0.1993, 0], ["Zr", "2a", 0, 0, 0.4024], ["Ni", "2a", 0, 0, 0.7961], ["Cu", "4e", 0.5, 0.1658, 0.3013], ["In", "2b", 0.5, 0, 0.0622], ["In", "4e", 0.5, 0.1328, 0.6698]], "relaxed_in": "r²SCAN", "starting_structure": "a calculated one from the Open Quantum Materials Database"}, "ground_state": {"method": "r²SCAN", "program": "dft", "energy_above_hull_meV_per_atom": 17, "magnetic_order": "none"}, "notes_on_the_results": {"notes": ["The plasma frequency is 4.25 eV along a, 1.63 along b and 1.18 along c, with a root mean square of 2.71. On their own k-mesh, these sums have 0.49 states per eV and atom at the Fermi level.", "The resistivity times λ is 10.2 × 10⁻¹⁶ Ω m² along a, 45.8 along b and 95.4 along c, with a harmonic mean of 23.0."]}, "run_times": {"this_property": ["r²SCAN single point with band energies (9 atoms, 256 k-points, bands at 92 k-points): 32 s on 4 vCPUs (AMD EPYC).", "r²SCAN single point with band energies, 6 runs (9 atoms, 256 k-points): from 17 s (bands at 228 k-points) to 61 s (bands at 1,488 k-points) on 16 vCPUs (AMD EPYC), summing to 3.1 min.", "BoltzTraP2, band interpolation and Boltzmann transport, 4 runs (9 atoms, 5 bands): from 4 s (92 irreducible k-points) to 15 s (1,488 irreducible k-points) on 4 vCPUs (AMD EPYC), summing to 29 s.", "Together these used 54 vCPU-minutes."]}}